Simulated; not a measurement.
{"fragment": "AlI3", "formula": "AlI3", "covered_by": "Al*, 13 in the cell, or 14.3 a nm²", "face": "CoAl(110)", "about": "Part of a network of reactions for the thermal atomic layer deposition of CoAl on itself. The slab was cut from the crystal at rev-vdW-DF2's lattice (a = 2.839 Å), and is 6.2 Å thick, with its lowest 50% of atoms held and Al and Co outermost. It's the face that NiAl and RhAl have lowest in rev-vdW-DF2, and its surface energy is 5% above that of CoAl's own lowest, (210), at the middle of the film's range of chemical potentials. In rev-vdW-DF2's tests of this slab with Cl, CO and an adatom, a finer k-mesh than the energies' moved an energy of adsorption by up to 0.02 eV (0.8%), a wider cell (where the site was the same) by 0.006 eV (0.3%), and more held layers by 0.04 eV (1.9%), where the percentages are of those energies' mean size. The clean slab has no moment in rev-vdW-DF2, but r²SCAN+rVV10 has a magnetic state that is 41 meV an atom lower, which isn't used.", "method": "Plane-wave PAW DFT in our DFT code. rev-vdW-DF2 made the structures and vibrations, from starts that learned potentials proposed, and r²SCAN+rVV10, optB88-vdW and RPBE are single points on those structures. optB88-vdW is close kin to rev-vdW-DF2, so their agreement shows little. RPBE has no dispersion, so it binds large fragments too weakly, to the slab and to each other. A star marks what is adsorbed. Energies are electronic, with no zero-point energy unless they say so. PET-MAD ran with D3 dispersion. The slab is Al32Co32, with its lowest 32 atoms held, in a cell of 0.91 nm² by 25 Å, with a dipole correction. Its k-mesh is 2×2 shifted for structures and 3×3 shifted for energies, which are extrapolated from a Gaussian smearing of 0.2 eV. Each energy had a search for lower electronic states. rev-vdW-DF2's also tested for a magnet, and the other methods have spin only where it found one. In a bond or a structure the slab's atoms are marked (s) and the layer's (l), and z is from the slab's highest atom under the layer alone. Atoms count as bonded within 1.22 times the sum of their covalent radii plus 0.1 Å, and hollows of different stacking aren't told apart. Wavenumbers are with the slab held still, so by the reduced mass the stretch of a bond to one of its atoms is too low, by up to about half where that atom is much the lighter. The layer is held still too, so the stretch of a heavy atom's bond to one of its light atoms can be several times too low. The layer serves as the surface. Its atoms stay near their places in the lowest arrangement found in which all touch the slab, and none of the slab's moves by over about 1.8 Å. Each energy is taken against that layer alone. Whatever the equation names is added to the whole layer. Whether such a layer would form, or last at a process's temperature, isn't tested here.", "the_layer_alone_in_rev-vdW-DF2": {"copies_by_their_bonds": {"Al to 2 Al and 2 Co": 8, "Al to 2 Al": 3, "no bond to the slab": 2}, "contacts_of_bonding_length_between_copies": {"Al–Al": 30}}, "known_errors": ["Against 9 binding energies of H, O and small molecules on Ru, Rh and Ir, derived from measurements, the mean absolute error was 0.33 eV (29% of the mean size) in rev-vdW-DF2, 0.49 (43%) in r²SCAN+rVV10, 0.33 (29%) in optB88-vdW and 0.29 (25%) in RPBE. In rev-vdW-DF2, all of them were too strong. RPBE's error is mostly that of NH₃ and two alkanes, which it binds too weakly or not at all. In rev-vdW-DF2, 7 differences between them of over 0.2 eV (0.61 on average) were 25% off, and 100% had the right sign. So rev-vdW-DF2 missed our pass mark (0.2 eV and 25%, with differences under 50% off and 85% right in sign). Trends between faces are barely tested. No measured case had a halogen, a precursor or a large ligand, or was on Mo or a compound.", "In all 26 whole reactions that were checked against tabulated enthalpies (of metal halides, carbonyls and RuO₄), all four methods put the way from the gaseous precursor to the film too far uphill, by a mean 1.6 to 1.9 eV a molecule (47% to 57% of the mean size). Their spread doesn't show this error, and how it's shared among the steps is unknown.", "That check is of clean faces. Among spectators only two values were checked, water's binding among O on Ru and CO's barrier to burning among O on Rh (with 0.44 of a layer, against the measured 0.5), and the mean absolute error was 0.18 eV (20% of the mean size) in rev-vdW-DF2, 0.33 (37%) in r²SCAN+rVV10, 0.18 (21%) in optB88-vdW and 0.27 (30%) in RPBE. These are too few for a pass.", "A lower arrangement may exist. A fragment that is no step's reactant has seldom had such a start.", "Of 161 random states and tops on covered faces, a search twice as long from another seed found one lower by over 0.1 eV for 29 (18%), by 1.12 eV at most, and only a higher one for 25. It found one for 1 of the 2 that had none.", "In 14 random cases with no spin in the narrower cells, VASP's r²SCAN+rVV10 gave the saddles' heights over their two ends within 0.008 eV of this program's on average (1.0% of their mean size), and 0.04 eV at worst."], "search": "The learned potential PET-MAD relaxed 112 starts, and then 64 changes to the lowest. The starts brought the free molecule down onto the layer, and as that could bond its centre to the surface, 48 more were docked. Another learned potential relaxed the lowest again, with more starts. DFT relaxed 4 of the proposed structures.", "reaction": "AlI3(g) → AlI3*", "its_energy_eV": {"covered": {"rev-vdW-DF2": -2.75, "r²SCAN+rVV10": -2.74, "optB88-vdW": -2.79, "RPBE": -1.88, "range": "0.91 eV, 36% of their mean size (0.05 eV without RPBE)", "signs": "agree"}, "clean": {"rev-vdW-DF2": -3.56, "r²SCAN+rVV10": -3.9, "optB88-vdW": -3.36, "RPBE": -2.09}}, "rise_from_the_clean_face_eV": {"rev-vdW-DF2": 0.8, "r²SCAN+rVV10": 1.16, "optB88-vdW": 0.56, "RPBE": 0.21, "range": "0.95 eV, 139% of their mean size (0.60 eV without RPBE)", "signs": "agree"}, "in_rev-vdW-DF2": {"bonded": "Al to 2 Al; I to 1 Al (×3)", "bonded_on_the_clean_face": "Al to 2 Al and 2 Co; I to 2 Al and 2 Co (×2)", "bonds_to_the_slab_Å": {"Al1–Al(l)": [2.78, 2.78], "I2–Al(l)": [2.69], "I3–Al(l)": [2.75], "I4–Al(l)": [2.69]}, "own_bonds_Å": {"Al1–I2": 2.84, "Al1–I3": 2.78, "Al1–I4": 2.84}, "bader_charge_e": -1.2, "bader_charges_e": {"Al1": 0.93, "I2": -0.71, "I3": -0.71, "I4": -0.71}, "work_function_eV": {"the_layer_alone": 4.09, "with_it": 4.48}, "structure_Å": "Al1 0.00 0.00 4.29; I2 2.12 1.00 5.88; I3 -1.98 1.39 5.66; I4 -0.23 -2.34 5.88; Al(l) 0.30 1.46 1.95; Al(l) -1.29 -0.77 1.95; Al(l) 2.61 1.56 3.30; Al(l) -2.36 1.66 2.94; Al(l) -0.60 -2.98 3.29"}, "doubts": ["Some of these results are doubtful; see the notes after them."], "notes_on_the_results": {"doubts": ["On PET-MAD 92 of 112 starts of AlI3* on the clean face broke up, so it may split as it lands. Its state is only the lowest that stayed whole.", "In AlI3* on the clean face one Al–I bond is 3.16 Å, against another's 2.51, so that ligand has nearly left.", "In AlI3* on the clean face one Al–I bond is 3.16 Å, against another's 2.51, so that ligand has nearly left."]}, "run_times": ["a search for a fragment's layers with the learned potential PET-MAD (84 atoms): 1,540 s on 16 vCPUs (AMD EPYC).", "anneals by molecular dynamics, and relaxations with a learned potential, and not DFT (77 atoms): 107 s on one shared H100.", "relaxations with a learned potential, and not DFT, 2 runs (77 to 81 atoms): 1 to 16 s each on one shared H100.", "rev-vdW-DF2 relaxation of a slab in our DFT code, 9 runs (77 to 81 atoms): 40 to 89 s each on 16 vCPUs (AMD EPYC, Intel Xeon).", "rev-vdW-DF2 single point on a slab in our DFT code, with a search for lower electronic states, 4 runs (77 to 81 atoms): 25 to 481 s each on 16 vCPUs (AMD EPYC).", "a search for a fragment's poses with the learned potential PET-MAD (81 atoms): 659 s on 16 vCPUs (AMD EPYC).", "r²SCAN+rVV10 single point on a slab in our DFT code, with a search for lower electronic states, 2 runs (77 to 81 atoms): 115 to 123 s each on 16 vCPUs (AMD EPYC).", "optB88-vdW single point on a slab in our DFT code, with a search for lower electronic states, 2 runs (77 to 81 atoms): 29 to 33 s each on 16 vCPUs (AMD EPYC).", "RPBE single point on a slab in our DFT code, with a search for lower electronic states, 2 runs (77 to 81 atoms): 21 to 29 s each on 16 vCPUs (AMD EPYC).", "rev-vdW-DF2 force constants of an adsorbate by finite differences in our DFT code (81 atoms): 145 s on 16 vCPUs (AMD EPYC)."]}